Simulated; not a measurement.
{"formula": "C26H14Cl2N2O4", "space_group": "P-1", "property": "band gap under pressure", "method": {"name": "r²SCAN+rVV10, from cells of slightly less and more volume with the shape and atoms relaxed, at 0 K", "program": "dft", "known_error": "In our tests of r²SCAN on nine mostly stiff crystals without moments, the gap's dE/d ln V was on average 1.0 eV from the measured one and its dE/dP 7 meV per GPa, though a soft crystal's error per GPa can be many times that."}, "notes": ["Its molecules, chains or layers are only weakly bound to one another, so the modulus, and any slope per GPa, is rough."], "caution": "Some of these results are doubtful; see the notes after them.", "structure": {"cell": {"a": 6.956, "b": 8.623, "c": 8.666, "alpha": 98.02, "beta": 99.34, "gamma": 95.45}, "sites": [["C", "2i", 0.0038, 0.3819, 0.3623], ["C", "2i", 0.0932, 0.3605, 0.5148], ["C", "2i", 0.0996, 0.4691, 0.652], ["C", "2i", 0.1369, 0.7816, 0.1074], ["C", "2i", 0.1805, 0.8462, 0.265], ["C", "2i", 0.2984, 0.7703, 0.3717], ["C", "2i", 0.3223, 0.5741, 0.1525], ["C", "2i", 0.3545, 0.0669, 0.9089], ["C", "2i", 0.3462, 0.8318, 0.5342], ["C", "2i", 0.3707, 0.6314, 0.3114], ["C", "2i", 0.3894, 0.8837, 0.6745], ["C", "2i", 0.4095, 0.1227, 0.0689], ["C", "2i", 0.4437, 0.9425, 0.8375], ["H", "2i", 0.0478, 0.832, 0.0177], ["H", "2i", 0.1249, 0.9546, 0.3057], ["H", "2i", 0.173, 0.5979, 0.9339], ["H", "2i", 0.2443, 0.1193, 0.8366], ["H", "2i", 0.3361, 0.2144, 0.1256], ["H", "2i", 0.3736, 0.4692, 0.0976], ["H", "2i", 0.4653, 0.5711, 0.3883], ["O", "2i", 0.0016, 0.2903, 0.2382], ["O", "2i", 0.1813, 0.4534, 0.7879], ["N", "2i", 0.2075, 0.6488, 0.0549], ["Cl", "2i", 0.1921, 0.1857, 0.5335]], "relaxed_in": "r²SCAN+rVV10", "starting_structure": "a measured one from the Crystallography Open Database"}, "values": {"gap_slope_with_pressure_meV_per_GPa": 19.3, "gap_slope_with_log_volume_eV": -0.24, "least_direct_gap_slope_with_log_volume_eV": -0.63, "hydrostatic_bulk_modulus_GPa": 12.6}, "ground_state": {"method": "r²SCAN+rVV10", "program": "dft", "energy_above_hull_meV_per_atom": 372, "band_gap_eV": 1.06, "magnetic_order": "none"}, "notes_on_the_results": {"notes": ["With 2% less and more volume (steps of 0.02 in ln V), and the shape and atoms relaxed, the pressure changes by +0.27 and −0.23 GPa, which is a bulk modulus of 12.6 GPa. Each 1% of volume changes a by 0.47%, b by 0.49% and c by 0.09%, and the angles too.", "The r²SCAN+rVV10 gap changes by +3 meV when squeezed and by −6 meV when stretched, so dE/d ln V is −0.24 eV and dE/dP is 19.3 meV per GPa. The two sides differ, so that slope is rough.", "The least direct gap changes by +11 meV when squeezed and by −14 meV when stretched, so its dE/d ln V is −0.63 eV and its dE/dP is 49.9 meV per GPa.", "A slope of under 1 eV in the volume is within the method's error, so even its sign is unsure.", "The remaining notes are on the crystal's structure and ground state.", "Its volume ends 6% smaller and its cell's a ends 9% shorter than in the measured structure from which it began. The calculation leaves out thermal and zero-point expansion.", "In our tests on crystals of molecules, so narrow a gap in r²SCAN+rVV10 was typically 25 to 40% narrower than HSE06's, which may itself be too narrow."]}, "run_times": {"this_property": ["r²SCAN+rVV10 relaxation in a fixed cell, 11 runs (48 atoms, 90 k-points): from 24 s (6 steps) to 2.8 min (8 steps) on 16 vCPUs, summing to 16 min.", "r²SCAN+rVV10 single point with band energies, 3 runs (48 atoms, 24 k-points): from 7 s (bands at 51 k-points) to 27 s (bands at 64 k-points) on 16 vCPUs, summing to 46 s.", "Together these used 4.5 vCPU-hours."]}}